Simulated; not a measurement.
{"formula": "TlCeW2O8", "space_group": "C2/c", "property": "electric field gradients and quadrupole couplings", "method": {"name": "r²SCAN+U (U = 1 eV on Ce and 3 eV on W)", "program": "dft", "known_error": "In our tests on 74 crystals, none a known magnet or with a U, 83 quadrupole couplings lay typically 10% from the measured ones, but small ones can be far off, and in four salts with nearly degenerate d orbitals Fe's Mössbauer splittings were mostly 1.6 to 3 times too large."}, "notes": ["The gradients are for atoms at rest. Vzz is the tensor's principal value of largest size. A coupling is the size of eQVzz/h, for the isotope's tabulated quadrupole moment Q (Stone, IAEA, INDC(NDS)-0833, 2021). A site's number counts its element's sites in the structure's order.", "Spin–orbit coupling is left out, which can move the gradients at and beside Tl, Ce and W. In our tests it moved some heavy elements' by next to nothing, and Bi's in Bi₂Se₃ by over half.", "We haven't compared a gradient at Tl and W with measurement, so the known error doesn't cover it.", "The gradients are those of the magnetic state, whose order, uneven filling of the orbitals or slight distortion can give a site a gradient or an asymmetry that the structure's symmetry forbids. Where it makes a site's atoms differ, the largest is given. An NQR line leaves out the hyperfine field of that order, which would split it.", "The remaining notes are on the crystal's structure and ground state.", "In our tests on UO₂, CeO₂ and CeF₃, the gap in r²SCAN+U was about 1 to 3 eV too narrow (against the measured gaps in Chen and Kaltsoyannis, J. Phys. Chem. C 126, 11426, 2022; Lukens et al., Chemical Science, 2023; and Itoh et al., Journal of Luminescence, 2009).", "With spin–orbit coupling a gap in r²SCAN+U is usually too narrow, so it needn't be nearer the real one than the gap without.", "r²SCAN+U can choose the wrong magnetic order, or give one to a crystal that really has none."], "caution": "Some of these results are doubtful; see the notes after them.", "structure": {"cell": {"a": 10.926, "b": 10.78, "c": 7.622, "beta": 130.55}, "sites": [["Tl", "4e", 0, 0.2087, 0.25], ["Ce", "4e", 0, 0.7751, 0.25], ["W", "8f", 0.1922, 0.4988, 0.7309], ["O", "8f", 0.0242, 0.3952, 0.9759], ["O", "8f", 0.1342, 0.0773, 0.6899], ["O", "8f", 0.1862, 0.4322, 0.4391], ["O", "8f", 0.2324, 0.1548, 0.1382]], "relaxed_in": "r²SCAN+U (U = 1 eV on Ce and 3 eV on W)", "starting_structure": "a calculated one from the Materials Project"}, "values": {"sites": {"Tl": {"Vzz_1e21_V_per_m2": -2.63, "asymmetry": 0.86}, "Ce": {"Vzz_1e21_V_per_m2": null}, "W": {"Vzz_1e21_V_per_m2": 29.7, "asymmetry": 0.82}, "O1": {"Vzz_1e21_V_per_m2": 2.12, "asymmetry": 0.93, "Vzz_axis": "at 24° to its shortest bond (to W)", "isotope": "17O", "quadrupole_coupling_size_MHz": 1.31, "highest_NQR_line_MHz": 0.351}, "O2": {"Vzz_1e21_V_per_m2": -1.73, "asymmetry": 0.76, "Vzz_axis": "at 62° to its shortest bond (to W)", "isotope": "17O", "quadrupole_coupling_size_MHz": 1.07, "highest_NQR_line_MHz": 0.295}, "O3": {"Vzz_1e21_V_per_m2": 2.75, "asymmetry": 0.09, "Vzz_axis": "along c", "isotope": "17O", "quadrupole_coupling_size_MHz": 1.7, "highest_NQR_line_MHz": 0.51}, "O4": {"Vzz_1e21_V_per_m2": -2.81, "asymmetry": 0.52, "Vzz_axis": "at 64° to its shortest bond (to W)", "isotope": "17O", "quadrupole_coupling_size_MHz": 1.74, "highest_NQR_line_MHz": 0.498}}}, "ground_state": {"method": "r²SCAN+U", "program": "dft", "energy_above_hull_meV_per_atom": 0, "magnetic_order": "antiferromagnetic", "kind_of_order_is_decided_in_this_method": false}, "notes_on_the_results": {"notes": ["In 10²¹ V/m², Vzz comes out as +7.05 (asymmetry 0.56) at Ce. That isn't given as a value, since the f shell may be partly filled, and this calculation can't be relied on for which of its orbitals are filled.", "By Löwdin's projections, O1's p orbital along the axis of Vzz holds 1.62 electrons, and the two across it 1.68 each on average; O3's p orbital along the axis of Vzz holds 1.58 electrons, and the two across it 1.65 each on average; O4's p orbital along the axis of Vzz holds 1.69 electrons, and the two across it 1.60 each on average. These counts move charge from anions to cations, so they compare only between sites with like neighbours, and to about 0.03 electron. In our tests an imbalance of under 0.2 electron followed the gradient poorly.", "Where the asymmetry is near 1, Vzz's sign and axis say little.", "The remaining notes are on the crystal's structure and ground state.", "Learned potentials relaxed some other structures of this formula and put them higher, and DFT didn't calculate them, so one may still be lower.", "The magnetic order is undecided, since the lowest states are too close to rank with confidence.", "The gap depends on the order: in r²SCAN+U and on the same k-points, another state, with a net moment of 1.0 μB per formula unit, has a gap that is 0.05 eV narrower.", "The electrons with a U may settle in several states, and this is the lowest that a search found in this cell."]}, "run_times": {"this_property": ["r²SCAN+U single point with electric field gradients (24 atoms, 5×5×5 k-mesh, spin-polarised): 2.0 min on 16 vCPUs (Intel Xeon).", "r²SCAN+U single point (24 atoms, 5×5×5 k-mesh, spin-polarised): 2.5 min on 16 vCPUs (Intel Xeon).", "Together these used 73 vCPU-minutes."]}}